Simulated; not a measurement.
{"formula": "NaCu2UCl8", "space_group": "P-1", "property": "magnetic ground state among collinear orders", "method": {"name": "r²SCAN+U (U = 1 eV on uranium)", "program": "dft", "known_error": "On oxides and halides of Ce and uranium we have tested it on only two measured magnets, which are too few to give its error."}, "notes": ["The moments are spins alone, and a site's is that within a sphere whose radius is about 0.4 of its atom's shortest bond.", "A label such as Cl1 counts that element's sites, in the structure's order.", "The values with spin–orbit coupling rest on a further run, with no atom moved and the spins started along c. All the others leave it out. A small change in an actinide's spin doesn't show that the coupling matters little.", "r²SCAN binds monovalent Cu in halides too weakly against divalent Cu and the metal, by 0.3 to 0.5 eV for each Cu atom in our tests against measurement. So it makes the real CuCl, CuBr and CuI unstable, and halides with less Cu too stable.", "The moments on uranium are the spins alone, without the orbital moment, which opposes the spin and is usually as large or larger. The real moments on uranium, and their order, may be quite different, or they may vanish."], "caution": "Some of these results are doubtful; see the notes after them.", "values": {"magnetic_order": "antiferromagnetic", "kind_of_order_is_decided_in_this_method": true, "net_moment_μB_per_formula_unit": 0.0, "site_moments_μB": {"Cu": [0.36, -0.36], "U": [1.87, -1.87], "Cl1": [0.03, -0.03], "Cl4": [0.09, -0.09]}, "with_spin_orbit": {"sizes_of_spin_moments_μB": {"Cu": 0.36, "U": 1.75}}, "without_it_on_the_same_k_points": {"sizes_of_spin_moments_μB": {"Cu": 0.36, "U": 1.87}}}, "structure": {"cell": {"a": 6.294, "b": 6.643, "c": 8.301, "alpha": 72, "beta": 89.82, "gamma": 76.09}, "sites": [["Na", "1a", 0, 0, 0], ["Cu", "2i", 0.4442, 0.3629, 0.1649], ["U", "1b", 0, 0, 0.5], ["Cl", "2i", 0.1003, 0.2252, 0.6782], ["Cl", "2i", 0.1132, 0.2482, 0.2007], ["Cl", "2i", 0.4029, 0.7418, 0.5622], ["Cl", "2i", 0.4295, 0.7248, 0.0638]], "relaxed_in": "r²SCAN+U (U = 1 eV on uranium)", "starting_structure": "a calculated one from the Alexandria database"}, "ground_state": {"method": "r²SCAN+U", "program": "dft", "energy_above_hull_meV_per_atom": 25}, "notes_on_the_results": {"notes": ["By their coarse meshes of k-points, the list's energies can be several meV off.", "Spins are opposed in all of the U–U pairs at 6.29 Å and in none at 6.64 Å. The spins form alternating (1 0 −1) layers, 5.0 Å apart.", "This is the lowest state found from 16 collinear starts. The list's distances and energies, per U, are from rougher runs with fewer k-points, on the structure relaxed from parallel spins. With the two compared states relaxed and with the full k-points, this state lies 12.0 meV per U below the state that parallel spins led to. The order that is lowest in the list has no final run to set against this one, so the pattern of the opposed spins is in doubt. Some spins of a parallel start turned over by themselves, so there is no relaxed parallel state to compare with. The list leaves out further states, from +13.0 up. In the list, the state at +164 is a metal.", "This order ends lower than in the list, after a relaxation that shifts atoms by up to 0.06 Å.", "The electrons with a U may settle in several states, and this is the lowest that a search found in this cell.", "The crystal has moments on Cu, which has no U, and in our tests on such compounds the gap in r²SCAN+U was typically a third of HSE06's."]}}